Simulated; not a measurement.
{"formula": "SrTiN2", "space_group": "P4/nmm", "property": "doping limits", "method": {"name": "r²SCAN supercells of the charged native defects, at one k-point, corrected for their size, and set against HSE06's band edges", "program": "VASP 6.6.1, with our DFT code for the band edges and the permittivity, and pydefect 0.10.1 for the correction", "known_error": "Where two crystals' limits differed by 0.75 eV or more, the one with the lower value had reached the higher measured carrier density in 26 of 26 p-type pairs, mostly against three oxides, and 36 of 47 n-type ones, and in wide gaps the limits can be too hopeful by 0.7 eV or more."}, "notes": ["The limits are from vacancies of Sr, Ti and N; interstitial Sr, Ti and N; the antisites N on Sr, N on Ti, Sr on N, Ti on N, Ti on Sr and Sr on Ti. Net charges are in brackets, with any spin. With its electrons paired, each is taken at its usual charges, or, if it has none, at growing charges of both signs, up to one that is too great for it, and beyond 4 only as far as its ions' full charges lead. Unpaired electrons are tried where one of those states has a level for them. A listed state needn't be the defect's stable one anywhere in the gap, and at a high charge may include carriers that the host traps beside it. The supercell has 64 atoms, and its images lie 10.9 Å apart. There, at one mean-value k-point, away from Γ, VASP relaxed 111 defect structures with PBEsol, and then, with r²SCAN, each defect's best at each charge that it held. A relaxation stops, often at its first step in the second functional, once it is predicted to gain under 4 meV more in the first or 8 meV in the second, and that gain is counted. One that runs out of steps may have up to 50 meV left. The size correction (after Kumagai and Oba) uses a static permittivity of 19 to 28 by axis.", "A limit is the Fermi level at which the first of these native defects costs nothing, and says nothing of whether a dopant dissolves or is shallow.", "The remaining notes are on the crystal's structure and ground state.", "The gap in r²SCAN is typically 20 to 30% too narrow, by our tests."], "structure": {"origin_choice": 2, "cell": {"a": 3.879, "c": 7.706}, "sites": [["Sr", "2c", 0.25, 0.25, 0.3382], ["Ti", "2c", 0.25, 0.25, 0.9133], ["N", "2a", 0.75, 0.25, 0], ["N", "2c", 0.25, 0.25, 0.6765]], "relaxed_in": "r²SCAN", "starting_structure": "a calculated one from the Materials Project"}, "values": {"host_band_gap_eV": 1.96, "p_type_limit_above_valence_band_eV": 0.39, "n_type_limit_below_conduction_band_eV": -1.39, "growth_for_these_limits": "the best for each doping"}, "ground_state": {"method": "r²SCAN", "program": "our DFT code", "energy_above_hull_meV_per_atom": 0, "magnetic_order": "none"}, "notes_on_the_results": {"notes": ["Aligned by the mean electrostatic potential, HSE06's valence-band top lies 0.46 eV below r²SCAN's, and its conduction-band bottom 0.32 eV above r²SCAN's, whose gap is 1.17 eV with the supercell's settings. The chemical potentials are bounded by the crystal's competing phases, calculated in our DFT code with r²SCAN at 0 K, and by N₂ at 1000 K and 1 bar, with free energies from CODATA and the NIST-JANAF tables. Any lower form of its own formula is ignored.", "p-type limit: 0.39 eV, counted from the valence-band top into the gap. With the Fermi level there, the N vacancy (3+) costs nothing. This is in the growth that favours p-type doping most, with chemical potentials, counted from the elements at 0 K, of −0.67 eV for Sr, −3.71 eV for Ti and −1.03 eV for N, in equilibrium with N₂ gas at 1000 K and 1 bar and solid Sr₅Ti₂N₆ (structure by analogy).", "In that growth, with the Fermi level at the valence-band top, the formation energies, in the order in which the donors would pin it, are −1.17 eV for the N vacancy (3+), −0.62 eV for the N vacancy (2+, spin 1/2), −0.85 eV for interstitial Ti (4+), 0.79 eV for Sr on N (4+, spin 1/2), 1.01 eV for Ti on N (5+), 0.38 eV for the N vacancy (+), 1.94 eV for Sr on N (5+), 0.83 eV for interstitial Sr (2+), 1.44 eV for Sr on N (3+), 3.19 eV for Ti on N (6+, spin 1/2), 1.72 eV for interstitial N (3+), 4.03 eV for Ti on N (7+), 1.24 eV for Ti on Sr (2+), 1.69 eV for interstitial N (2+, spin 1/2), 3.93 eV for Ti on N (4+, spin 1/2), 3.34 eV for Sr on N (2+, spin 1/2), 1.68 eV for interstitial N (+), 5.29 eV for Ti on N (3+, spin 1), 2.87 eV for Ti on Sr (+, spin 1/2), 7.20 eV for Ti on N (2+, spin 3/2), 4.69 eV for N on Ti (+), 5.85 eV for N on Sr (+) and 8.85 eV for Ti on N (+). Where a defect costs more at a greater charge, by these energies it never takes that charge with the Fermi level in the gap. Around the N vacancy (3+), its 4 nearest Ti (at first 2.05 Å away) move about 0.2 Å outwards.", "n-type limit: −1.39 eV, counted from the conduction-band bottom into the gap, and so inside the band. Only with the Fermi level there would the Ti vacancy (4−) cost nothing. This is in the growth that favours n-type doping most, with chemical potentials, counted from the elements at 0 K, of 0.00 eV for Sr, −1.33 eV for Ti and −2.55 eV for N, in equilibrium with elemental Sr and solid TiN from the Materials Project.", "In that growth, with the Fermi level at the conduction-band bottom, the formation energies, in the order in which the acceptors would pin it, are 5.57 eV for the Ti vacancy (4−), 1.44 eV for the N vacancy (−), 3.23 eV for the Sr vacancy (2−), 3.65 eV for Sr on Ti (2−), 5.61 eV for the Ti vacancy (3−, spin 1/2), 7.85 eV for N on Sr (3−), 8.07 eV for N on Ti (3−, spin 1), 8.66 eV for interstitial N (3−), 7.18 eV for N on Sr (2−, spin 1/2), 7.48 eV for interstitial N (2−, spin 1/2), 4.03 eV for interstitial N (−), 8.07 eV for N on Ti (2−, spin 1/2), 4.26 eV for Sr on Ti (−, spin 1/2), 7.64 eV for N on Sr (−), 8.03 eV for Ti on N (−) and 8.41 eV for N on Ti (−). Where a defect costs more at a greater charge, by these energies it never takes that charge with the Fermi level in the gap. Around the Ti vacancy (4−), its 5 nearest N (at first 1.82 to 2.05 Å away) move by 0.2 to 0.5 Å outwards.", "N on Sr (3+), N on Sr (2+), N on Ti (3+) and N on Ti (2+) are left out, since each doesn't hold that charge here, and takes electrons from the valence band or from distant atoms. Sr on N (+), the N vacancy (3−), the N vacancy (2−), N on Sr (5−), N on Sr (4−), N on Ti (5−), N on Ti (4−), Sr on N (−), Ti on N (3−) and Ti on N (2−) are left out, since each doesn't hold that charge here, and gives electrons to the conduction band or to distant atoms. Whether a defect holds a charge was tested only in PBEsol or r²SCAN, so a state that is left out might be held with the Fermi level between r²SCAN's band edge and HSE06's. Both limits lie beyond r²SCAN's own band edges, so such a state could pin the Fermi level sooner. A hole or an electron in a wide orbital that is made of a band's own states is taken to move with that band's edge from r²SCAN to HSE06. The formation energies above include that change, which is 0.32 eV for Sr on N (2+, spin 1/2), 0.32 eV for Ti on N (2+, spin 3/2), 0.65 eV for the N vacancy (−) and 0.65 eV for Ti on N (−). Far inside a band, a charge state that wasn't calculated can form first. So may one that the defect doesn't hold at the band's edge. Such a limit can therefore be too hopeful, by up to about 1 eV."]}, "run_times": {"this_property": ["Our DFT code, r²SCAN single point (8 atoms, 72 k-points): 4 s on 4 vCPUs (AMD EPYC).", "Our DFT code, HSE06 single point with band energies (8 atoms, 128 k-points, bands at 4 k-points): 36 s on 16 vCPUs (Intel Xeon).", "Our DFT code, r²SCAN single point with band energies (8 atoms, 216 k-points, bands at 4 k-points): 6 s on 4 vCPUs (Intel Xeon 6975P-C).", "Our DFT code, r²SCAN DFPT Γ-point phonons, permittivity and Born charges with their ground state (8 atoms, 192 k-points, further k-points of its own for the field's response): 53 s on 4 vCPUs (Intel Xeon 6975P-C).", "pydefect, finite-size charge corrections, 154 runs: 2 to 4 s each on 4 vCPUs (AMD EPYC), summing to 6.3 min.", "Its runs, timed or not, include those on the perfect crystal, and any on an element, but not those behind its hull of competing phases."]}}